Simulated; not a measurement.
{"formula": "Cu6TiGeSe8", "space_group": "F-43m", "property": "Bader charges", "method": {"name": "r²SCAN, with Bader's analysis of the density", "program": "our DFT code", "known_error": "In our tests on over 100 crystals, our DFT code's and VASP's mean charges of an element differed by 0.01 e in the median, and by about 0.3 e at most, in perchlorates, where our DFT code's match a calculation with all the electrons."}, "notes": ["Sites are numbered by element in the order of the structure's list, and are given only where an element's atoms differ by 0.05 e or more.", "A Bader charge is not an oxidation state: in a salt it's usually smaller, and in an alloy it also counts how the atoms share the space.", "Our own script averages the atoms' charges, and gives any maximum of the density on a bond between two like atoms of a non-metal or metalloid to those atoms.", "Electrons between the atoms, as in an electride, count as an atom's unless the density has a maximum there."], "caution": "The crystal's structure or ground state is in some doubt; see the notes after the results.", "structure": {"cell": {"a": 11.082}, "sites": [["Cu", "24f", 0.2499, 0, 0], ["Ti", "4c", 0.25, 0.25, 0.25], ["Ge", "4d", 0.75, 0.75, 0.75], ["Se", "16e", 0.1242, 0.1242, 0.1242], ["Se", "16e", 0.6237, 0.6237, 0.6237]], "relaxed_in": "r²SCAN", "starting_structure": "a calculated one, made by putting other elements into a structure from the Materials Project or the Crystallography Open Database and relaxing it with the learned potential PET-OMat"}, "values": {"mean_charges_e": {"Cu": 0.47, "Ti": 1.66, "Ge": 0.94, "Se": -0.68}, "charges_of_unlike_sites_e": {"Se1": -0.79, "Se2": -0.57}, "mean_basin_volumes_Å3": {"Cu": 14.7, "Ti": 11.5, "Ge": 16.9, "Se": 28.0}}, "ground_state": {"method": "r²SCAN", "program": "our DFT code", "energy_above_hull_meV_per_atom": 49, "magnetic_order": "none", "kind_of_order_is_decided_in_this_method": false}, "notes_on_the_results": {"notes": ["The remaining notes are on the crystal's structure and ground state.", "The magnetic order is undecided, since the lowest states are too close to rank with confidence."]}, "run_times": {"this_property": ["Our DFT code, r²SCAN single point with Bader charges (16 atoms, 9×9×9 k-mesh): 30 s on 16 vCPUs (AMD EPYC)."]}}